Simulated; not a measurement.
{"formula": "FrEuI3", "space_group": "Cmcm", "property": "refractive index and optical absorption", "method": {"name": "r²SCAN+rVV10 by independent particles, moved to HSE06's gap, without excitons, local fields, phonons or spin–orbit coupling", "program": "dft", "known_error": "We have no test on magnets, and in our tests on 54 other crystals with direct gaps over 1.2 eV, it missed the refractive index measured below the gap by 3% on average."}, "notes": ["Spin–orbit coupling, which is left out, narrows the band gap by an estimated 0.30 eV, and may move the onsets by as much.", "The onsets share the error of HSE06's gap. In our tests on three rock-salt chalcogenides of divalent europium, HSE06's gap was 1 to 1.5 eV narrower than the measured one, and we have no test on its other compounds.", "Coordinates of k are in the reciprocal axes of the conventional cell.", "The remaining notes are on the crystal's structure and ground state.", "Nearly all the compounds of Fr from which the hull is built are copies of like elements' compounds, so a missing competing phase is likelier than usual.", "r²SCAN can make the volume of a compound of divalent Eu 5% too small.", "r²SCAN puts europium's filled 4f states too high, so the real gap may be much wider than r²SCAN's.", "With spin–orbit coupling a gap in r²SCAN+rVV10 is usually too narrow, so it needn't be nearer the real one than the gap without.", "r²SCAN+rVV10 can choose the wrong magnetic order, or give one to a crystal that really has none."], "caution": "Some of these results are doubtful; see the notes after them.", "structure": {"cell": {"a": 4.751, "b": 15.667, "c": 12.472}, "sites": [["Fr", "4c", 0, 0.2518, 0.25], ["Eu", "4a", 0, 0, 0], ["I", "4c", 0, 0.9515, 0.25], ["I", "8f", 0, 0.3624, 0.5413]], "relaxed_in": "r²SCAN+rVV10", "starting_structure": "a guess, made by putting other elements into another crystal's structure, with its cell estimated from like compounds, by learned potentials and a fit to DFT's volumes"}, "values": {"refractive_index_at_long_wavelengths": 1.82, "electronic_permittivity": 3.32, "refractive_index_at_589_nm": 1.86, "refractive_index_at_589_nm_by_polarisation": {"along a": 1.88, "along b": 1.85, "along c": 1.87}, "birefringence_at_long_wavelengths": 0.023, "birefringence_at_589_nm": 0.033, "abbe_number": 24, "onset_of_direct_absorption_at_1_per_μm_eV": 3.23, "onset_above_band_gap_eV": 0.07, "onset_of_direct_absorption_at_10_per_μm_eV": 6.73, "direct_absorption_at_589_nm_per_μm": 0, "efficiency_of_an_ideal_solar_cell_0.5_μm_thick_by_direct_absorption_percent": 2.6}, "ground_state": {"method": "r²SCAN+rVV10", "program": "dft", "energy_above_hull_meV_per_atom": 0, "magnetic_order": "ferromagnetic", "kind_of_order_is_decided_in_this_method": false}, "notes_on_the_results": {"notes": ["Every transition is moved up by 2.09 eV, which makes the least direct gap 3.17 eV, as in HSE06. That is also its band gap, to within 0.02 eV.", "The transition across r²SCAN+rVV10's least direct gap, at the zone-boundary point k = (0, 1, 0), is weak: its Kane energy 2|p|²/m is 0.16 eV, as a mean over polarisations (0.45 along a, 0.03 along b and 0.01 along c). That is summed over the 6 transitions within about 0.03 eV of the lowest. No transition at that point up to 3.0 eV higher has a mean Kane energy of 1 eV.", "Some polarisation reaches 1 per μm at 3.18 eV, and at 3.63 eV all of them do, a spread of 0.44 eV. By axis, it is first reached at 3.18 eV along a, 3.31 eV along b and 3.63 eV along c.", "Up to 10 eV, the mean ε₂, smoothed by 0.1 eV, has peaks of 0.68 at 4.4 eV and 6.1 at 8.9 eV.", "Sunlight (AM1.5G) offers 1.2 mA/cm² above the band gap of 3.15 eV, of which a film 500 nm thick on a mirror, with no reflection at its front, absorbs 1.0. With only the radiative loss of a perfect absorber with that gap, a film's efficiency would be 2.6%. That is as uncertain as the absorption near the edge.", "The shift exceeds the gap that it corrects, so the strength of the absorption near the edge is uncertain. Where that absorption is strong, the index is uncertain too, even at long wavelengths. In a magnet one shift for all transitions is crude, and those within an ion's own shell, which colour many such crystals, are missing. If p, d or f levels of I form a band edge, spin–orbit coupling mixes them, which can brighten a weak or forbidden transition, though not one that parity forbids, and can shrink the spread between polarisations. r²SCAN+rVV10 misplaces the f levels of Eu, so the transitions from or to them are unreliable.", "The remaining notes are on the crystal's structure and ground state.", "The magnetic order is undecided, since the lowest states are too close to rank with confidence.", "The gap depends on the order: in r²SCAN+rVV10 and on the same k-points, another state, with opposed spins and no net moment, has a gap that is 0.08 eV wider."]}, "run_times": {"this_property": ["HSE06 single point with band energies (10 atoms, 12 k-points, bands at 4 k-points, spin-polarised): 42 s on 32 vCPUs (Intel Xeon).", "r²SCAN+rVV10 single point with independent-particle optics, 2 runs (10 atoms, 96 k-points, spin-polarised): 75 s (1 k-point for the optics, 44 empty bands) and 12 min (100 empty bands, k·p interpolation between the k-points) on 16 vCPUs (Intel Xeon).", "Together these used 4.0 vCPU-hours."]}}